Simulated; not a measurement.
{"formula": "Hf4CuP", "space_group": "P4/mcc", "property": "Bader charges", "method": {"name": "r²SCAN, with Bader's analysis of the density", "program": "our DFT code", "known_error": "In our tests on over 100 crystals, our DFT code's and VASP's mean charges of an element differed by 0.01 e in the median, and by about 0.3 e at most, in perchlorates, where our DFT code's match a calculation with all the electrons."}, "notes": ["A Bader charge is not an oxidation state: in a salt it's usually smaller, and in an alloy it also counts how the atoms share the space.", "Our own script averages the atoms' charges, and gives any maximum of the density on a bond between two like atoms of a non-metal or metalloid to those atoms.", "Electrons between the atoms, as in an electride, count as an atom's unless the density has a maximum there.", "The values leave out spin–orbit coupling."], "values": {"mean_charges_e": {"Hf": 0.77, "Cu": -1.42, "P": -1.65}, "mean_basin_volumes_Å3": {"Hf": 17.8, "Cu": 18.0, "P": 19.3}}, "structure": {"cell": {"a": 6.44, "c": 5.225}, "sites": [["Hf", "8m", 0.159, 0.345, 0], ["Cu", "2a", 0, 0, 0.25], ["P", "2c", 0.5, 0.5, 0.25]], "relaxed_in": "r²SCAN", "starting_structure": "a calculated one from the Materials Project"}, "ground_state": {"method": "r²SCAN", "program": "our DFT code", "energy_above_hull_meV_per_atom": 60, "magnetic_order": "none"}, "run_times": {"this_property": ["Our DFT code, r²SCAN single point with Bader charges (12 atoms, 384 k-points): 41 s on 4 vCPUs (AMD EPYC)."]}}